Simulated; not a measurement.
{"formula": "Sr2InReO6", "space_group": "P2_1/c", "property": "dielectric response", "method": {"name": "PBEsol+U (U = 2.5 eV on Re) perturbation theory, at 0 K, in its magnetic order", "program": "dft", "known_error": "In our tests of PBEsol on magnetic insulators, nearly all with a U, the electronic permittivity was typically 17% above the measured one (17 crystals, whose mean errors ran from 5 to 40%), and the static one typically 15% off, mostly too high, and at worst by about 43% (19, many measured at room temperature), but no tested crystal had a moment on a 4d or 5d metal."}, "notes": ["The indices and the reflectance, at normal incidence, hold well below the gap and above the vibrations, and the polarisability is by Clausius and Mossotti's relation. A single permittivity is a mean over directions, and the single index and the reflectance follow from the mean electronic permittivity. The principal indices are listed lowest first, and the birefringence is their spread.", "Tensors have x along a and y in the plane of a and b, and a Born tensor is that of the atom at its site's listed position, with a row for each direction of the field. An element's sites are numbered in the structure's order.", "The listed frequencies are harmonic, at Γ and transverse, with each degenerate set given once. Stability away from Γ wasn't calculated.", "The values leave out spin–orbit coupling.", "The remaining notes are on the crystal's structure and ground state.", "The magnetic orders were compared without spin–orbit coupling, which is strong on Re, and can change which is lowest.", "r²SCAN can choose the wrong magnetic order, or give one to a crystal that really has none."], "caution": "Some of these results are doubtful; see the notes after them.", "structure": {"cell": {"a": 5.714, "b": 5.737, "c": 9.912, "beta": 125.65}, "sites": [["Sr", "4e", 0.2558, 0.0312, 0.7489], ["In", "2a", 0, 0, 0], ["Re", "2d", 0.5, 0, 0.5], ["O", "4e", 0.1964, 0.0126, 0.2628], ["O", "4e", 0.259, 0.7074, 0.0382], ["O", "4e", 0.335, 0.2273, 0.0331]], "relaxed_in": "r²SCAN", "starting_structure": "a calculated one from the Open Quantum Materials Database"}, "values": {"static_permittivity": 21.9, "electronic_permittivity": 6.65, "ionic_permittivity": 15.2, "refractive_index": 2.58, "principal_refractive_indices": [2.46, 2.602, 2.667], "birefringence": 0.207, "reflectance_below_the_gap": 0.195, "electronic_polarisability_Å3_per_formula_unit": 20.4, "static_permittivity_tensor": [[18.8, 0, -0.1], [0, 22.4, 0], [-0.1, 0, 24.4]], "electronic_permittivity_tensor": [[6.07, 0, -0.1], [0, 7.11, 0], [-0.1, 0, 6.76]], "born_charges_e": [{"site": "Sr", "mean": 2.53, "tensor": [[2.53, -0.05, -0.06], [-0.26, 2.51, 0.1], [0.03, 0.11, 2.55]]}, {"site": "In", "mean": 4.19, "tensor": [[4.13, -0.12, 0.42], [0.4, 4.16, 0.03], [-0.37, 0.01, 4.27]]}, {"site": "Re", "mean": 5.84, "tensor": [[5.3, -1.23, -0.31], [-0.64, 5.9, 0.11], [0.2, 0.05, 6.31]]}, {"site": "O1", "mean": -2.57, "tensor": [[-1.71, 0.04, -0.42], [0.06, -1.78, -0.04], [-0.5, 0.11, -4.21]]}, {"site": "O2", "mean": -2.38, "tensor": [[-3.07, 0.91, 0.12], [1.02, -2.38, -0.1], [0.3, -0.04, -1.69]]}, {"site": "O3", "mean": -2.6, "tensor": [[-2.47, -1.38, 0.29], [-1.32, -3.39, 0.17], [0.25, 0.28, -1.95]]}], "infrared_active_frequencies_cm-1": [82, 99, 105, 108, 116, 121, 134, 145, 146, 183, 196, 199, 205, 214, 214, 224, 241, 249, 254, 297, 311, 322, 335, 346, 358, 366, 416, 559, 560, 568, 573, 585, 591], "permittivity_that_each_adds": [0.08, 0.71, 0.03, 0.21, 0.02, 0.11, 1.34, 0.68, 0.91, 0.86, 1.3, 1.97, 0.78, 0.3, 0.14, 0.09, 0.18, 0.09, 0.4, 1.07, 0.46, 0.0, 0.59, 0.7, 0.29, 0.01, 0.02, 0.0, 0.49, 0.18, 0.54, 0.63, 0.03], "other_optical_frequencies_cm-1": [100, 106, 116, 133, 135, 145, 151, 154, 169, 210, 252, 271, 273, 340, 351, 358, 396, 409, 499, 538, 548, 677, 704, 767], "highest_polar_longitudinal_frequency_cm-1": 688}, "ground_state": {"method": "r²SCAN", "program": "dft", "energy_above_hull_meV_per_atom": 37, "magnetic_order": "ferromagnetic"}, "notes_on_the_results": {"notes": ["In r²SCAN the gap is under 0.3 eV, so the crystal was relaxed again in PBEsol+U, with a U of 2.5 eV on Re. These results are for that crystal, and the structure that is given is the one from which it began. The new cell is 0.9% smaller, and its gap on the k-mesh is 0.39 eV.", "The k-mesh may be coarse for the vibrations. It wasn't refined further, since a small error in their forces would change the static permittivity by under 4%.", "The least direct gap is only 0.55 eV in PBEsol+U, whose gaps are usually too narrow, so the electronic permittivity and the figures that grow with it may be too large. In our tests r²SCAN's ε∞ was 7% above measurement in GaAs, but 29% in Cu₂O, whose band edge has d states.", "Of the 15.2 that the ions add to the mean permittivity, 1.97 comes from the vibration at 199 cm⁻¹ (kinetic energy 57% In, 27% O and 14% Re), 1.34 from that at 134 cm⁻¹ (65% Sr, 17% Re and 10% O) and 1.30 from that at 196 cm⁻¹ (57% In and 31% O). The lowest vibration that adds 0.1 or more is at 99 cm⁻¹ (55% Re, 20% Sr and 16% O), and adds 0.71. The polar vibrations' mean frequency, weighted by what each adds and taken over inverse squares, is 186 cm⁻¹.", "The lowest optical vibration's kinetic energy is 41% Sr, 32% Re, 14% In and 14% O, and the highest one's 100% O.", "With so narrow a gap the electronic permittivity can be far off.", "The structure's symmetry forbids piezoelectricity.", "A separate calculation in HSE06, on the structure that is given, gave a mean electronic permittivity of 4.52. HSE06 was usually the nearer to measurement in our tests on magnets, so this record's electronic permittivity and indices may be too high by more than its known error says. But with so narrow a gap HSE06's can be far off too.", "The remaining notes are on the crystal's structure and ground state.", "Without a U, the gap in r²SCAN of a compound with moments on an open d shell can be several times too narrow."]}, "run_times": {"this_property": ["PBEsol+U single point, 10 runs (20 atoms, spin-polarised): from 13 s (24 k-points, light settings) to 34 s (36 k-points) on 4 vCPUs (Intel Xeon), summing to 4.2 min.", "PBEsol+U single point, 2 runs (20 atoms, spin-polarised): 22 s (192 k-points) and 24 s (150 k-points) on 16 vCPUs (Intel Xeon).", "PBEsol+U search for the lowest filling of the orbitals, 2 runs (20 atoms, 12 k-points, spin-polarised, light settings): 19 s to 3.0 min each on 4 vCPUs (Intel Xeon).", "PBEsol+U relaxation (20 atoms, 72 k-points, spin-polarised, 9 steps): 24 s on 16 vCPUs (Intel Xeon).", "PBEsol+U single point with band energies, 3 runs (20 atoms, 150 k-points, spin-polarised): from 13 s (bands at 34 k-points) to 56 s (bands at 161 k-points) on 16 vCPUs, summing to 84 s.", "PBEsol+U DFPT Γ-point phonons, permittivity and Born charges with their ground state (20 atoms, 150 k-points, further k-points of its own for the field's response, spin-polarised): 4.9 min on 16 vCPUs (Intel Xeon).", "Together these used 2.5 vCPU-hours."]}}